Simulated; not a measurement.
{"series": "Capture at the levels of Y_Si in SiGe, ordered as zinc blende (the real alloy is random)", "what_changes": "the charge", "about": "These values are gathered from the members' own records, and the series may have further members that aren't given here. A pair of members is compared in the methods that have both. The methods disagree on it if two put it in opposite orders, each by more than any stated margin, and it's otherwise too close to tell if one is within that margin. Signs are counted likewise. A percentage is null where the mean size is within the margin. Agreement between methods doesn't show that they're right.", "quantities": [{"quantity": "the level above the valence band, in eV", "methods_and_checks": ["DFT, in supercells of 120 to 224 sites, with the screened hybrid HSE06, r²SCAN with 1/ε∞ of exact exchange (DD-r²SCAN), the middle-range hybrid HISS and plain r²SCAN. Each has its own band edges and its own curves, along the line between the two charges' minima. A small v is a vacancy. HSE06's levels passed their lab check, missing 55 measured ones, mostly in Si, Ge and GaN, by 0.13 eV on average (10% of the gap), while HISS's and r²SCAN's failed it. HSE06's differences within a host missed by 0.14 eV, nearly their own mean size, its only three in oxides were about 0.4 eV too shallow, and no gate oxide or silicon nitride was checked."], "members": [{"member": "(+1/0)", "note": "Its own record has further notes.", "HSE06": 0.14, "DD-r²SCAN": 0.11, "HISS": 0.13, "r²SCAN": 0.05}, {"member": "(0/-1)", "note": "Its own record has further notes.", "HSE06": 0.32, "DD-r²SCAN": 0.4, "HISS": 0.59, "r²SCAN": 0.22}], "agreement": {"margin": 0.03, "all methods": {"on_each_member's_sign": {"agree": 2, "disagree": 0}, "on_each_pair's_order": {"disagree": 0}}, "DD-r²SCAN against HSE06": {"on_each_member's_sign": {"agree": 2, "disagree": 0}, "on_each_pair's_order": {"disagree": 0}, "mean_difference": 0.025, "mean_absolute_difference_as_percent_of_the_mean_size": 23.9, "mean_absolute_difference_in_changes_between_members_as_percent_of_their_mean_size": 61.1}, "HISS against HSE06": {"on_each_member's_sign": {"agree": 2, "disagree": 0}, "on_each_pair's_order": {"disagree": 0}, "mean_difference": 0.13, "mean_absolute_difference_as_percent_of_the_mean_size": 60.9, "mean_absolute_difference_in_changes_between_members_as_percent_of_their_mean_size": 155.6}, "r²SCAN against HSE06": {"on_each_member's_sign": {"agree": 2, "disagree": 0}, "on_each_pair's_order": {"disagree": 0}, "mean_difference": -0.095, "mean_absolute_difference_as_percent_of_the_mean_size": 41.3, "mean_absolute_difference_in_changes_between_members_as_percent_of_their_mean_size": 5.6}}}, {"quantity": "the mean of the two charges' relaxation energies, in eV", "methods_and_checks": ["DFT, in supercells of 120 to 224 sites, with the screened hybrid HSE06, r²SCAN with 1/ε∞ of exact exchange (DD-r²SCAN), the middle-range hybrid HISS and plain r²SCAN. Each has its own band edges and its own curves, along the line between the two charges' minima. A small v is a vacancy. These missed their lab check: 20 in HSE06, mostly in GaN, were too large by 0.17 eV on average (53% of their mean), as an offset and not a factor, though changes within a host were good to 28%."], "members": [{"member": "(+1/0)", "note": "Its own record has further notes. HISS's rests on an extended curve.", "HSE06": 0.26, "HISS": 0.31, "r²SCAN": 0.2}, {"member": "(0/-1)", "note": "Its own record has further notes.", "HSE06": 0.17, "DD-r²SCAN": 0.16, "HISS": 0.16, "r²SCAN": 0.17}]}, {"quantity": "the classical barrier to capturing a hole, in eV, where the level is in the gap and the curves give one under 2.5", "methods_and_checks": ["DFT, in supercells of 120 to 224 sites, with the screened hybrid HSE06, r²SCAN with 1/ε∞ of exact exchange (DD-r²SCAN), the middle-range hybrid HISS and plain r²SCAN. Each has its own band edges and its own curves, along the line between the two charges' minima. A small v is a vacancy. These missed their lab check: half of 16 in HSE06 were 0.12 to 2.3 eV where the measured activation energy is under 0.09, so a high one doesn't show that the real capture is slow."], "members": [{"member": "(+1/0)", "note": "Its own record has further notes.", "HSE06": 0.06, "DD-r²SCAN": 0.05, "HISS": 0.05, "r²SCAN": 0.04}, {"member": "(0/-1)", "note": "Its own record has further notes. HSE06's, DD-r²SCAN's, HISS's and r²SCAN's rest on an extended curve.", "HSE06": 0.04, "DD-r²SCAN": 0.09, "r²SCAN": 0.01}]}]}